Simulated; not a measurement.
{"formula": "LaO", "space_group": "Fm-3m", "property": "orbital make-up of the electronic states", "method": {"name": "r²SCAN, with Löwdin's projections of the states", "program": "our DFT code", "known_error": "In our tests on 61 crystals, our DFT code and VASP agreed within 0.05 eV on a centre and 1 point on a share nine times in ten, but another choice of orbitals often changes a share by 10 to 60% of itself, and typically moves a centre by 0.1 eV, or by 0.3 for an early metal's d and 0.7 for a metal's p."}, "notes": ["Our DFT code projects the states on free atoms' orbitals, made orthogonal by Löwdin's method, and our own script averages over energy, so counts and shares are approximate.", "A shell's centre is the mean energy of the middle 80% of its filled states, over all its element's atoms, and its marks are the means around their 10% and 90% points. Its count includes its share of the bonds, so a formally empty shell has one too.", "What a shell has below the lowest energy that is counted, as in the 2s bands of N, O and F, is left out, so its count can be short.", "Energies are from the Fermi level, and states are counted down to −12 eV. A shell may have gaps between its marks, so its centre is a mean and needn't be a level. Weight in a distant band can pull a mark far out, and the centre too.", "Densities of states are of both spins, and are converged to about 5%, except beside narrow peaks and in dips. Those at the Fermi level are averaged over about 0.1 eV, so beside a steep edge they take in its tail.", "The rest of the states lies in shells that aren't named, such as most elements' outer s, or in no orbital, as between the atoms. Most metals' empty p shells aren't projected on, so their neighbours' counts and shares take in part of that weight.", "The d shell of La is wide enough to take in part of the neighbours' states, so its weight in the filled states and at the Fermi level can be too high.", "The f shell of La is empty in the free atom, so its count is mixed in from other states, and its weight in the filled states and at the Fermi level depends much on the projection."], "values": {"filled_shells": {"La 5d": {"electrons_per_atom": 1.6, "centre_eV": -3.23, "lower_mark_eV": -6.1, "upper_mark_eV": -0.3}, "La 4f": {"electrons_per_atom": 0.2, "centre_eV": -2.85, "lower_mark_eV": -5.8, "upper_mark_eV": -0.1}, "O 2p": {"electrons_per_atom": 4.7, "centre_eV": -5.35, "lower_mark_eV": -6.1, "upper_mark_eV": -4.6}}, "states_at_the_fermi_level_per_eV_per_atom": 0.52, "mean_states_per_eV_per_atom_in_ranges_from_the_fermi_level": {"−1.5 to 0 eV": 0.29, "−0.3 to 0 eV": 0.43, "0 to 0.3 eV": 0.58, "0 to 1.5 eV": 0.52}, "shares_at_the_fermi_level_percent": {"La 5d": 70, "La 4f": 22, "O 2p": 6, "the rest": 3}, "states_at_the_fermi_level_per_eV_per_atom_of_its_element": {"La 5d": 0.73, "La 4f": 0.23, "O 2p": 0.058}}, "structure": {"cell": {"a": 5.149}, "sites": [["La", "4a", 0, 0, 0], ["O", "4b", 0.5, 0.5, 0.5]], "relaxed_in": "r²SCAN", "starting_structure": "a calculated one from the Materials Project"}, "ground_state": {"method": "r²SCAN", "program": "our DFT code", "energy_above_hull_meV_per_atom": 13, "magnetic_order": "none"}, "notes_on_the_results": {"notes": ["Within 1.5 eV of the Fermi level the density of states, per eV and atom and averaged over about 0.1 eV, is highest (0.81) at the upper end of that range. Within 1.5 eV of the Fermi level it is lowest (0.16) at the lower end of that range."]}, "run_times": {"this_property": ["Our DFT code, r²SCAN single point with density of states (2 atoms, 12×12×12 k-mesh, 22×22×22 k-mesh for the density of states): 6 s on 4 vCPUs (AMD EPYC)."]}}